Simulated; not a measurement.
{"formula": "Pd4Te3Se2", "space_group": "C2/m", "property": "optical response and colour of a metal", "method": {"name": "r²SCAN", "program": "dft", "known_error": "In our tests on 21 metals, its reflectance near 633 nm missed the measured one by 4 percentage points in the median, but by 19 to 28 in copper, TiN and AuAl₂, and in an earlier test by 38 in VN."}, "notes": ["The spectrum is that of independent particles, without local fields or spin–orbit coupling. The free electrons' damping isn't calculated, but taken as 0.1 eV. The transitions between bands are smeared by 0.1 eV, and their lifetimes, which would smooth peaks and dips, are left out.", "A reflectance is a flat surface's at normal incidence, and the colour is that of its mirror reflection in daylight. They and ε are means over polarisations. The film is free-standing and has that mean ε, and the sunlight is AM1.5G. The sphere is far smaller than the wavelength, and a value for a range is a mean over photon energy.", "The lowest plasmon is taken as the first energy at which ε₁ rises through zero with an ε₂ under 2, or under 5 if that zero is sharp. The strongest peak of energy loss can lie far higher. Over 8 eV ε₁ often grazes zero, so the plasmon can be many eV wide, and another zero could have counted. Its energy hasn't been tested against measurement."], "structure": {"cell": {"a": 12.531, "b": 3.863, "c": 8.617, "beta": 111.68}, "sites": [["Pd", "4i", 0.0238, 0, 0.6858], ["Pd", "4i", 0.3339, 0, 0.8862], ["Te", "2a", 0, 0, 0], ["Te", "4i", 0.3698, 0, 0.6025], ["Se", "4i", 0.3291, 0, 0.1781]], "relaxed_in": "r²SCAN", "starting_structure": "a calculated one from the Alexandria database"}, "values": {"unscreened_plasma_energy_of_free_electrons_eV": 3.84, "least_unscreened_plasma_energy_over_polarisations_eV": 2.64, "polarisation_of_plasmon_and_onset": "in the direction in which the crystal conducts best", "lowest_plasmon_eV": 18.23, "interband_onset_eV": null, "reflectance_percent": {"450 nm": 63, "550 nm": 71, "633 nm": 74, "650 nm": 75}, "permittivity_at_633_nm": {"ε1": -16, "ε2": 18}, "interband_ε2": {"0.5 eV": 124, "0.75 eV": 90, "1 eV": 50, "1.25 eV": 36, "1.5 eV": 31, "2 eV": 17, "3 eV": 6.9, "5 eV": 5.6}, "plasmonic_quality_−ε1/ε2_at_633_nm": 0.92, "colour_CIELAB": {"L*": 88, "a*": -1, "b*": 7, "C*": 7}, "sunlight_absorbed_by_an_opaque_piece_percent": 28, "daylight_through_a_10_nm_film_percent": 27, "width_of_hyperbolic_range_eV": 0.0, "absorption_of_a_small_sphere_in_water_um2_per_um3": {"400 to 700 nm": 21, "700 to 1350 nm": 2.8}, "mean_interband_ε2_from_800_to_2500_nm": 62}, "ground_state": {"method": "r²SCAN", "program": "dft", "energy_above_hull_meV_per_atom": 75, "magnetic_order": "none"}, "notes_on_the_results": {"notes": ["The free electrons' plasma energy is 3.84 eV (4.7 along b, 3.8 nearly perpendicular to the bc plane and 2.6 at 6° from c). The plasmon is given for light polarised in the direction in which the crystal conducts best. That polarisation's ε₁ first rises through zero at 4.50 eV, but with an ε₂ of 4.8 that is too damped to count as a plasmon. With such a loss a zero counts only if its width is under a fifth of its energy, and this one's width is 4.50 eV. The lowest zero that is sharp, or has little loss, is the plasmon at 18.23 eV.", "For light polarised in the direction in which the crystal conducts best, the ε₂ of the transitions between bands is already over 1 at 0.3 eV, the lowest energy that is looked at, so no onset is given. A clear window, in which it stays under 1 just above the plasmon, is looked for only where the plasmon lies under 5 eV.", "At 633 nm, depending on the polarisation, the reflectance runs from 68 to 78%, a contrast of 10 points.", "The absorption of a small sphere of it in water has no strong, clear peak between 0.5 and 5 eV, but rises to 75 μm² per μm³ by 5 eV. The sphere's plasmon needs ε₁ near −3.5 and a small ε₂.", "From 4.16 eV to 5.47 eV, ε₁ is negative for one polarisation and positive for another, and that is the widest of several such stretches. But to count as hyperbolic it has to be larger in size than ε₂ in both, and no such range is 0.05 eV wide. Within that stretch it comes nearest at 4.76 eV, where ε is −1.2 + 5.7i nearly perpendicular to the bc plane and 1.3 + 6.1i at 8° from c."]}, "run_times": {"this_property": ["r²SCAN single point with independent-particle optics (9 atoms, 375 k-points, 153 bands, k·p interpolation between the k-points): 64 s on 16 vCPUs (AMD EPYC)."]}}